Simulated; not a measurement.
{"formula": "Au14GaSb", "space_group": "Amm2", "property": "relaxed structure and formation energy", "method": {"name": "r²SCAN", "program": "dft", "known_error": "On alloys and other crystals with few anions or none in our tests, it missed measured formation enthalpies by 0.05 eV per atom and volumes by 1.5% on average. Its competing phases and elements may have used any of our builds. Put on one zero, their energies agreed within 0.13 meV per atom in nine of ten, but about one magnetic run in fifty ended in another state."}, "notes": ["The values with spin–orbit coupling rest on a further run, with no atom moved. All the others leave it out.", "The hull is built from a list of measured and predicted phases of these elements, in the same method. Most of those were relaxed by a learned potential and then loosely by DFT, which in a few left the potential's cell as it was.", "In our tests the cohesive energies of 22 transition metals missed by 0.4 eV per atom on average, and a compound carries its elements' errors in proportion.", "The states at the Fermi level are averaged over about 0.1 eV.", "A label such as Au1 counts that element's sites, in the structure's order.", "The formation energy is relative to fcc Au, α-Ga and rhombohedral Sb.", "Our list of phases has no other structure of this formula, so none was compared."], "caution": "Some of these results are doubtful; see the notes after them.", "structure": {"cell": {"a": 9.114, "b": 7.17, "c": 8.921}, "sites": [["Au", "2a", 0, 0, 0], ["Au", "2a", 0, 0, 0.4664], ["Au", "4c", 0.2325, 0, 0.2289], ["Au", "4c", 0.2687, 0, 0.7313], ["Au", "4d", 0, 0.2186, 0.7331], ["Au", "4e", 0.5, 0.2067, 0.1464], ["Au", "8f", 0.2379, 0.2494, 0.9779], ["Ga", "2b", 0.5, 0, 0.8947], ["Sb", "2b", 0.5, 0, 0.4309]], "relaxed_in": "r²SCAN", "before_relaxation": {"source": "a calculated one from the Alexandria database", "space_group": "Amm2", "cell": {"a": 9.462, "b": 6.095, "c": 10.274}, "sites": [["Au", "2a", 0, 0, 0], ["Au", "2a", 0, 0, 0.4994], ["Au", "4c", 0.2456, 0, 0.1694], ["Au", "4c", 0.2564, 0, 0.6701], ["Au", "4d", 0, 0.2465, 0.7492], ["Au", "4e", 0.5, 0.2435, 0.0851], ["Au", "8f", 0.2484, 0.2447, 0.919], ["Ga", "2b", 0.5, 0, 0.8307], ["Sb", "2b", 0.5, 0, 0.3407]]}}, "values": {"formation_energy_eV_per_atom": 0.028, "energy_above_hull_meV_per_atom": 63, "cohesive_energy_eV_per_atom": 3.3, "band_gap_eV": 0.0, "states_at_fermi_level_per_eV_per_atom": 0.29, "unenhanced_sommerfeld_coefficient_mJ_per_K2_per_mol_of_atoms": 0.69, "density_g_per_cm3": 16.8, "volume_Å3_per_atom": 18.22, "magnetic_order": "none", "formation_energy_with_spin_orbit_eV_per_atom": 0.032, "band_gap_with_spin_orbit_eV": 0.0, "states_at_fermi_level_with_spin_orbit_per_eV_per_atom": 0.3, "dimensions_of_bonding": 3, "is_polar": true, "nearest_neighbours_Å": {"Au–Ga": 2.56, "Au–Au": 2.82, "Au–Sb": 2.85}, "neighbours": {"Au1 and Au2": "10 Au at 2.82 to 3.00 Å", "Au3": "10 Au at 2.86 to 3.00 Å and 1 Sb at 3.03 Å", "Au4": "1 Ga at 2.56 Å, 10 Au at 2.85 to 3.43 Å and 1 Sb at 3.41 Å", "Au5": "13 Au at 2.85 to 3.15 Å", "Au6": "2 Ga at 2.69 and 3.05 Å, 7 Au at 2.84 to 3.07 Å and 2 Sb at 2.85 and 2.94 Å", "Au7": "9 Au at 2.82 to 3.15 Å, 1 Sb at 3.02 Å and 1 Ga at 3.07 Å", "Ga": "10 Au (4 at 2.56 to 2.69 and 6 at 3.05 to 3.07 Å)", "Sb": "12 Au (10 at 2.85 to 3.03 and 2 at 3.41 Å)"}, "shortest_distances_of_other_pairs_Å": {"Ga–Sb": 3.6}, "lowest_mixture_of_other_formulas": [{"formula": "Au", "share_of_atoms": 0.75}, {"formula": "Au3Ga2", "space_group": "Pnma", "share_of_atoms": 0.156, "formation_energy_eV_per_atom": -0.187, "structure_is_from": "Alexandria"}, {"formula": "AuSb2", "space_group": "Pa-3", "share_of_atoms": 0.094, "formation_energy_eV_per_atom": -0.059, "structure_is_from": "the Materials Project"}], "energy_above_that_mixture_meV_per_atom": 63}, "notes_on_the_results": {"notes": ["DFT reaches this structure both by itself and after a learned potential has taken the relaxation's first steps. No distortion of lower symmetry was looked for, except any that an order of spins or orbitals brings, so the crystal may be unstable against one.", "The crystal's relaxation moved far from the starting structure.", "No lower state came from starting with parallel spins."]}, "run_times": {"relaxation_and_ground_state": ["The learned potential PET-MAD, first guess at the structure, which DFT may not use (16 atoms): 26 s on 4 vCPUs (AMD EPYC).", "r²SCAN single point, 3 runs (16 atoms): from 31 s (108 k-points, light settings) to 40 s (32 k-points, spin-polarised) on 4 vCPUs (Intel Xeon), summing to 1.8 min.", "r²SCAN single point, 3 runs (16 atoms): from 19 s (108 k-points, spin-polarised, light settings) to 69 s (810 k-points) on 16 vCPUs (Intel Xeon), summing to 1.8 min.", "r²SCAN relaxation, 6 runs (16 atoms): from 16 s (48 k-points, 6 steps) to 2.5 min (810 k-points, 6 steps) on 16 vCPUs (Intel Xeon), summing to 7.7 min.", "r²SCAN single point with band energies (16 atoms, 144 k-points, bands at 140 k-points): 57 s on 16 vCPUs (Intel Xeon).", "r²SCAN single point with density of states (16 atoms, 64 k-points, 512-point k-mesh for the density of states): 32 s on 16 vCPUs (Intel Xeon).", "r²SCAN+SOC single point with density of states (16 atoms, 64 k-points, 512-point k-mesh for the density of states): 1.7 min on 16 vCPUs (Intel Xeon).", "Together these used 3.5 vCPU-hours."]}}